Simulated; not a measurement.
{"formula": "LiEuBO3", "space_group": "C2/m", "property": "plasma frequency and Fermi velocity", "method": {"name": "r²SCAN", "program": "The DFT code and BoltzTraP2 26.3.1", "known_error": "In our tests on 28 metals, its plasma frequencies missed the measured ones by 13% in the median and were mostly too high, most of all in the magnets Fe and FeSn, at 1.7 and 2.6 times the measured."}, "notes": ["BoltzTraP2 interpolated the bands from 1117 irreducible k-points. The sums over the Fermi surface are at 300 K, without spin–orbit coupling. The plasma frequency is Drude's, unscreened. All electrons are taken to have one mean free path λ, which isn't calculated. Correlations that make electrons heavier are left out.", "r²SCAN puts europium's filled 4f states too high, so the real crystal may be a semiconductor, with no Fermi surface.", "These are the figures of the magnetic order that is given, and can change much with that order.", "The remaining notes are on the crystal's structure and ground state.", "r²SCAN can make the volume of a compound of divalent Eu 5% too small.", "r²SCAN can choose the wrong magnetic order in a metal."], "caution": "Some of these results are doubtful; see the notes after them.", "structure": {"cell": {"a": 8.89, "b": 5.21, "c": 5.719, "beta": 99.64}, "sites": [["Li", "2a", 0, 0, 0], ["Li", "2c", 0, 0, 0.5], ["Eu", "4i", 0.3344, 0, 0.2613], ["B", "4i", 0.332, 0, 0.7492], ["O", "4i", 0.1956, 0, 0.8356], ["O", "8j", 0.0997, 0.2722, 0.2995]], "relaxed_in": "r²SCAN", "starting_structure": "a calculated one, made by putting other elements into a structure from the Materials Project or the Crystallography Open Database and relaxing it with the learned potential PET-OMat"}, "values": {"plasma_frequency_eV": 0.21, "rms_fermi_velocity_1e5_m_per_s": 1.04, "resistivity_times_mean_free_path_1e-16_ohm_m2": null, "lowest_plasma_frequency_eV": 0.16, "highest_plasma_frequency_eV": 0.27, "resistivity_times_mean_free_path_along_best_axis_1e-16_ohm_m2": null, "resistivity_times_mean_free_path_along_worst_axis_1e-16_ohm_m2": null, "spin_polarisation_of_current_percent": 100}, "ground_state": {"method": "r²SCAN", "program": "dft", "energy_above_hull_meV_per_atom": 39, "magnetic_order": "ferromagnetic", "kind_of_order_is_decided_in_this_method": false}, "notes_on_the_results": {"notes": ["The plasma frequency is 0.27 eV at 19° from [101], 0.18 along b and 0.16 at 6° from [10−1], with a root mean square of 0.21.", "The resistivity times λ is 1100 × 10⁻¹⁶ Ω m² at 4° from [101], 1600 along b and 2100 at 21° from [10−1], with a harmonic mean of 1500. A product of over 999 isn't given as a value, since it is only rough, and the k-mesh's noise can make it far too low.", "The mean plasma frequency is 0.21 eV for the majority spin and 0.00 eV for the minority spin, which add in squares. In these sums the two spins have 0.02 and 0.00 states per eV and atom. With one relaxation time, the current's spin polarisation is 100%, in favour of the majority spin.", "A plasma frequency under 0.2 eV may be mostly the k-mesh's noise.", "In this method it has few carriers, whose number rests on a slight overlap of the bands, so these figures are only rough.", "The remaining notes are on the crystal's structure and ground state.", "The crystal lies 39 meV per atom above another structure of this formula, one built by analogy with a form of LiSrBO₃, in space group P2_1/c.", "Going by its formulas, the lowest mixture of competing phases holds more trivalent Eu than the crystal does. r²SCAN binds that ion too weakly, and so puts the crystal too low against that mixture.", "The magnetic order is undecided, since the lowest states are too close to rank with confidence.", "The gap depends on the order: in r²SCAN and on the same k-points, another state, with opposed spins and no net moment, has a gap of 0.25 eV.", "r²SCAN puts europium's filled 4f states too high, which often closes a gap, and then makes its magnetic order unreliable. In that functional the crystal's electrons nearly fill whole bands, so the real one may well be a semiconductor."]}, "run_times": {"this_property": ["r²SCAN single point with band energies, 5 runs (12 atoms, 800 k-points, spin-polarised): from 19 s (bands at 152 k-points) to 2.2 min (bands at 1,117 k-points) on 16 vCPUs, summing to 3.7 min.", "BoltzTraP2, band interpolation and Boltzmann transport, 3 runs (12 atoms, 16 bands): from 6 s (152 irreducible k-points) to 10 s (1,117 irreducible k-points) on 4 vCPUs (Intel Xeon), summing to 24 s.", "Together these used 60 vCPU-minutes."]}}